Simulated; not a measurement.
{"formula": "Ba2TmNbO6", "space_group": "Fm-3m", "property": "doping limits", "method": {"name": "r²SCAN supercells of the charged native defects, at one k-point, relaxed in VASP, given their energies by single points in our DFT code, corrected for their size, and set against HSE06's band edges", "program": "VASP 6.6.1 for the supercells' structures, with our DFT code for their energies, our DFT code for the band edges and the permittivity, and pydefect 0.10.1 for the correction", "known_error": "Where two crystals' limits differed by 0.75 eV or more, the one with the lower value had reached the higher measured carrier density in 26 of 26 p-type pairs, mostly against three oxides, and 36 of 47 n-type ones, and in wide gaps the limits can be too hopeful by 0.7 eV or more. Those tests had VASP's energies for the supercells, and not our DFT code's. The cells weren't relaxed again in our DFT code, which would usually change the energies only slightly."}, "notes": ["A limit is the Fermi level at which the first of these native defects costs nothing, and says nothing of whether a dopant dissolves or is shallow.", "The remaining notes are on the crystal's structure and ground state.", "Tm is calculated as trivalent, with its 4f electrons held in the core, so their moment and levels are left out. Its PAW file is pslibrary's, regenerated with an added f projector that was set by agreement with VASP.", "Tm's empty 4f level may really lie below the conduction band, and narrow the gap.", "The gap in r²SCAN is usually too narrow, unless a real 4f level lies inside it."], "caution": "Some of these results are doubtful; see the notes after them.", "values": {"host_band_gap_eV": 4.5, "p_type_limit_above_valence_band_eV": 1.2, "n_type_limit_below_conduction_band_eV": -0.15, "growth_for_these_limits": "the best for each doping", "are_only_lower_bounds": true}, "structure": {"cell": {"a": 8.396}, "sites": [["Ba", "8c", 0.25, 0.25, 0.25], ["Tm", "4a", 0, 0, 0], ["Nb", "4b", 0.5, 0.5, 0.5], ["O", "24e", 0.2622, 0, 0]], "relaxed_in": "r²SCAN", "starting_structure": "a calculated one from the Materials Project"}, "ground_state": {"method": "r²SCAN", "program": "our DFT code", "energy_above_hull_meV_per_atom": 0, "magnetic_order_without_4f_moments": "none"}, "notes_on_the_results": {"notes": ["The limits are from vacancies of Ba, Tm, Nb and O; interstitial Ba, Tm, Nb and O; the antisites O on Ba, O on Tm, O on Nb, Ba on O, Tm on O, Tm on Ba, Nb on O, Nb on Ba, Nb on Tm, Ba on Tm and Tm on Nb. Net charges are in brackets, with any spin. With its electrons paired, each is taken at its usual charges, or, if it has none, at growing charges of both signs, up to one that is too great for it, and beyond 4 only as far as its ions' full charges lead. Unpaired electrons are tried where one of those states has a level for them. A listed state needn't be the defect's stable one anywhere in the gap, and at a high charge may include carriers that the host traps beside it. The supercell has 60 atoms, and its images lie 10.3 Å apart. There, at one mean-value k-point, away from Γ, VASP relaxed 101 defect structures with PBEsol, and then, with r²SCAN, each defect's best at each charge that it held. A relaxation stops, often at its first step in the second functional, once it is predicted to gain under 4 meV more in the first or 8 meV in the second, and that gain is counted. One that runs out of steps may have up to 50 meV left. The size correction (after Kumagai and Oba) uses a static permittivity of 45.", "Aligned by the mean electrostatic potential, HSE06's valence-band top lies 0.72 eV below r²SCAN's, and its conduction-band bottom 0.32 eV above r²SCAN's, whose gap is 3.46 eV with the supercell's settings. The 4f electrons of Tm are held in the core, so any band edge, level or trapping that they would bring is left out. HSE06 can make a gap this wide too narrow, and both limits too hopeful. In our tests the limits were up to 0.7 eV too hopeful in main-group oxides and nitrides, and the gaps fell shortest in salts, while those of titanates and a tantalate were about right. The chemical potentials are bounded by the crystal's competing phases, calculated in our DFT code with r²SCAN at 0 K, and by O₂ at 1000 K and 1 bar, with free energies from CODATA and the NIST-JANAF tables. Any lower form of its own formula is ignored.", "The formation energies and limits are from single points in our DFT code with r²SCAN, at the same k-point, on the structures that VASP relaxed in that functional. The elements' energies are our DFT code's too, as the chemical potentials are. The structures, the spins and the orbitals that decide which states count are VASP's. So are r²SCAN's own gap and band edges above, and the energy by which the perfect crystal traps a carrier, which therefore compares only roughly with the energies here. Our DFT code holds the 4f electrons of Tm in the core too, with an f projector that was set by agreement with VASP.", "p-type limit: 1.20 eV, counted from the valence-band top into the gap. With the Fermi level there, Nb on Tm (2+) costs nothing. This is in the growth that favours p-type doping most, with chemical potentials, counted from the elements at 0 K, of −4.42 eV for Ba, −8.48 eV for Tm, −10.52 eV for Nb and −1.10 eV for O, in equilibrium with O₂ gas at 1000 K and 1 bar, solid BaO from the Materials Project and solid BaTm₂O₄ from the Materials Project.", "In that growth, with the Fermi level at the valence-band top, the formation energies, in the order in which the donors would pin it, are −2.40 eV for Nb on Tm (2+), −1.94 eV for the O vacancy (2+), an uncertain amount for Nb on O (7+), an uncertain amount for Tm on O (5+), an uncertain amount for interstitial Nb (5+), 0.77 eV for Ba on O (4+), 1.13 eV for interstitial Tm (3+), an uncertain amount for Nb on O (6+, spin 1/2), 1.84 eV for Nb on Ba (3+), 2.84 eV for Tm on O (4+, spin 1/2), an uncertain amount for interstitial Nb (4+, spin 1/2), an uncertain amount for Nb on O (5+), 1.09 eV for Tm on Ba (+), 4.41 eV for Ba on O (3+, spin 1/2), 1.50 eV for the O vacancy (+, spin 1/2), 3.50 eV for interstitial Ba (2+), 1.78 eV for Nb on Tm (+, spin 1/2), 7.71 eV for Nb on O (4+, spin 1/2), 6.59 eV for Tm on O (3+), 4.69 eV for Nb on Ba (2+, spin 1/2), 4.98 eV for interstitial Tm (2+, spin 1/2), 10.48 eV for Nb on O (3+, spin 1), 8.43 eV for Ba on O (2+), 4.96 eV for O on Tm (+), 10.50 eV for Tm on O (2+, spin 1/2), 6.11 eV for O on Ba (+, spin 1/2), 6.92 eV for O on Nb (+, spin 1), 13.93 eV for Nb on O (2+, spin 1/2), 14.93 eV for Tm on O (+) and 18.03 eV for Nb on O (+). Where an amount is called uncertain, the potentials at the distant atoms, on which its correction for the supercell's size is aligned, disagree among themselves. For a lower form of Nb on O (7+) there is only a rough estimate from PBEsol, by which it would pin the Fermi level later. Nb on Tm (2+) has 6 O at 2.03 Å, where Tm had 6 O at 2.20 Å.", "n-type limit: −0.15 eV, counted from the conduction-band bottom into the gap, and so inside the band. Only with the Fermi level there would the Tm vacancy (3−) and Tm on Nb (2−) cost nothing. In a gap this wide, the error in that edge leaves it open whether n-type doping is hindered. This is in the growth that favours n-type doping most, with chemical potentials, counted from the elements at 0 K, of −0.41 eV for Ba, −2.96 eV for Tm, 0.00 eV for Nb and −5.11 eV for O, in equilibrium with elemental Nb and solid BaO from the Materials Project.", "In that growth, with the Fermi level at the conduction-band bottom, the formation energies, in the order in which the acceptors would pin it, are 0.45 eV for the Tm vacancy (3−), 0.30 eV for Tm on Nb (2−), 1.47 eV for the Ba vacancy (2−), 3.96 eV for the Nb vacancy (5−), 3.82 eV for O on Ba (4−), 2.11 eV for interstitial O (2−), 1.24 eV for Ba on Tm (−), 6.58 eV for the Nb vacancy (4−, spin 1/2), 5.62 eV for O on Ba (3−, spin 1/2), 9.59 eV for O on Nb (5−), 6.39 eV for O on Tm (3−), 12.17 eV for O on Nb (4−, spin 1/2), 7.27 eV for O on Ba (2−), 3.89 eV for Tm on Nb (−, spin 1/2), 4.15 eV for interstitial O (−, spin 1/2), 9.48 eV for O on Tm (2−, spin 1/2), 14.23 eV for O on Nb (3−), 6.87 eV for Nb on O (−, spin 1), 16.42 eV for O on Nb (2−, spin 1/2), 9.94 eV for Tm on O (−), 12.67 eV for O on Tm (−) and 21.21 eV for O on Nb (−). For O on Tm (5−) and O on Nb (7−) there is only a rough estimate from PBEsol, by which each would pin the Fermi level later. Around the Tm vacancy (3−), its 6 nearest O (at first 2.20 Å away) move about 0.1 Å outwards.", "O on Ba (2+), O on Tm (3+), O on Tm (2+), O on Nb (3+) and O on Nb (2+) are left out, since each doesn't hold that charge here, and takes electrons from the valence band or from distant atoms. Ba on O (2−), Ba on O (−), Tm on O (3−), Tm on O (2−), Nb on O (3−) and Nb on O (2−) are left out, since each doesn't hold that charge here, and gives electrons to the conduction band or to distant atoms. Whether a defect holds a charge was tested only in PBEsol or r²SCAN, so a state that is left out might be held with the Fermi level between r²SCAN's band edge and HSE06's. The n-type limit lies beyond r²SCAN's own band edge, so such a state could pin the Fermi level sooner. One of the runs for O on Nb (−) gave no usable energy, so a cheaper form may have been missed. A hole or an electron in a wide orbital that is made of a band's own states is taken to move with that band's edge from r²SCAN to HSE06. The formation energies above include that change, which is 0.72 eV for O on Ba (+, spin 1/2).", "A self-trapped electron in the perfect crystal, which isn't counted here, costs nothing with the Fermi level 0.18 eV below the conduction-band bottom, by VASP, so it may pin the Fermi level there first.", "Another form of this crystal is 1 meV per atom lower, so this one may be unstable to a distortion that this supercell can't hold."]}, "run_times": {"this_property": ["Our DFT code, r²SCAN single point (10 atoms, 4×4×4 k-mesh): 6 s on 4 vCPUs (AMD EPYC).", "Our DFT code, HSE06 single point (10 atoms, 4×4×4 k-mesh): 11 s on 16 vCPUs (AMD EPYC).", "Our DFT code, r²SCAN single point with band energies (10 atoms, 5×5×5 k-mesh, bands at 4 k-points): 5 s on 4 vCPUs (AMD EPYC).", "Our DFT code, r²SCAN DFPT Γ-point phonons, permittivity and Born charges with their ground state (10 atoms, 4×4×4 k-mesh, 4×4×4 k-mesh for the field's response in a reduced basis, 8×8×8 k-mesh for the sum of the electric susceptibility): 3.4 min on 4 vCPUs (AMD EPYC).", "pydefect, finite-size charge corrections, 156 runs: 1 to 4 s each on 4 vCPUs, summing to 6.4 min.", "Our DFT code, r²SCAN single point, 53 runs (1 k-point): from 10 s (61 atoms, charged cell) to 33 s (59 atoms, charged cell) on 16 vCPUs (Intel Xeon), summing to 16 min.", "Its runs, timed or not, include those on the perfect crystal, and any on an element, but not those behind its hull of competing phases."]}}